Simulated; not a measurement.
{"formula": "Fe4O(PO4)2", "space_group": "P2_1/c", "property": "orbital make-up of the electronic states", "method": {"name": "r²SCAN+U (U = 2.5 eV on Fe), with Löwdin's projections of the states", "program": "our DFT code", "known_error": "In our tests on eleven compounds of Cr to Ni, VASP's U, which acts on other orbitals than our DFT code's, gave the d states 1 to 9 points more of the valence edge, in one made the lowest empty state another band's, and moved the d states' centre up by up to 0.4 eV and the anion's p down by up to 0.6 in the five where those were compared, while another choice of orbitals often changes a share by 10 to 60% of itself."}, "notes": ["Our DFT code projects the states on free atoms' orbitals, made orthogonal by Löwdin's method, and our own script averages over energy, so counts and shares are approximate.", "A shell's centre is the mean energy of the middle 80% of its filled states, over all its element's atoms, and its marks are the means around their 10% and 90% points. Its count includes its share of the bonds, so a formally empty shell has one too.", "What a shell has below the lowest energy that is counted, as in the 2s bands of N, O and F, is left out, so its count can be short.", "Energies are from the valence-band top, and states are counted down to −12 eV. A shell may have gaps between its marks, so its centre is a mean and needn't be a level. Weight in a distant band can pull a mark far out, and the centre too.", "The U lowers the filled states of the shell that it acts on and raises the empty ones, so these figures depend on its size.", "The shares of the highest filled and the lowest empty state are means over any states that are degenerate with them. Those within 0.3 eV can differ, since a flatter band nearby can outweigh that state.", "The remaining notes are on the crystal's structure and ground state.", "In our tests on oxides, the gap in r²SCAN with a U missed measured ones by 0.5 eV on average, and was about as often too wide as too narrow.", "r²SCAN+U can choose the wrong magnetic order, or give one to a crystal that really has none."], "caution": "Some of these results are doubtful; see the notes after them.", "structure": {"cell": {"a": 6.608, "b": 11.323, "c": 9.326, "beta": 104.19}, "sites": [["Fe", "4e", 0.0271, 0.1329, 0.3189], ["Fe", "4e", 0.2698, 0.119, 0.7505], ["Fe", "4e", 0.3218, 0.6037, 0.4665], ["Fe", "4e", 0.4511, 0.5935, 0.1195], ["P", "4e", 0.2033, 0.1721, 0.075], ["P", "4e", 0.2601, 0.6285, 0.8149], ["O", "4e", 0.0059, 0.1071, 0.0845], ["O", "4e", 0.0397, 0.6689, 0.742], ["O", "4e", 0.1684, 0.2013, 0.5146], ["O", "4e", 0.2564, 0.5581, 0.2383], ["O", "4e", 0.2702, 0.5064, 0.8959], ["O", "4e", 0.3236, 0.1949, 0.2398], ["O", "4e", 0.3355, 0.0969, 0.9928], ["O", "4e", 0.3655, 0.712, 0.9433], ["O", "4e", 0.3899, 0.6179, 0.6986]], "relaxed_in": "r²SCAN+U (U = 2.5 eV on Fe)", "starting_structure": "a measured one from the Crystallography Open Database"}, "values": {"filled_shells": {"Fe 3d": {"electrons_per_atom": 6.2, "centre_eV": -3.55, "lower_mark_eV": -6.3, "upper_mark_eV": -0.6}, "P 3p": {"electrons_per_atom": 1.0, "centre_eV": -7.19, "lower_mark_eV": -8.2, "upper_mark_eV": -4.2}, "O 2p": {"electrons_per_atom": 5.1, "centre_eV": -4.9, "lower_mark_eV": -8.2, "upper_mark_eV": -2.2}}, "shares_within_0.3_eV_of_the_valence_band_top_percent": {"Fe 3d": 90, "O 2p": 9, "the rest": 1}, "shares_within_0.3_eV_of_the_conduction_band_bottom_percent": {"Fe 3d": 51, "O 2p": 4, "the rest": 44}, "shares_of_the_highest_filled_state_percent": {"Fe 3d": 88, "O 2p": 11, "the rest": 1}, "shares_of_the_lowest_empty_state_percent": {"Fe 3d": 35, "O 2p": 3, "the rest": 62}, "other_spins_edge_below_the_valence_band_top_eV": 0.43, "other_spins_edge_above_the_conduction_band_bottom_eV": 0.05, "top_and_bottom_have_opposite_spins": false}, "ground_state": {"method": "r²SCAN+U", "program": "our DFT code", "energy_above_hull_meV_per_atom": 5, "magnetic_order": "ferrimagnetic"}, "notes_on_the_results": {"notes": ["The rest of the states lies in shells that aren't named, such as most elements' outer s, or in no orbital, as between the atoms. At the conduction-band bottom it is so large that the named shells are a poor description. Most metals' empty p shells aren't projected on, so their neighbours' counts and shares take in part of that weight.", "The remaining notes are on the crystal's structure and ground state.", "The lowest calculated mixture of competing phases rests on the fitted energy of Fe, with which that metal's compounds are usually off by 0.1 eV for each of its atoms, and seldom by over 0.3. Alloys and other metal-rich compounds of Fe are left out in r²SCAN+U, and one of them might lower the mixture.", "The electrons with a U may settle in several states, and this is the lowest that a search found in this cell."]}, "run_times": {"this_property": ["Our DFT code, r²SCAN+U single point with density of states (60 atoms, 36 k-points, 270-point k-mesh for the density of states, spin-polarised): 11 min on 16 vCPUs (AMD EPYC)."]}}